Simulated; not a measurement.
{"formula": "Mg2PdF8", "space_group": "C2/m", "property": "phonon spectrum", "method": {"name": "harmonic phonons by finite displacements in r²SCAN", "program": "The DFT code for the forces and phonopy 4.13 for the interpolation, with our own scripts for the force constants and sums", "known_error": "In our tests of r²SCAN on insulators without moments, the highest optical frequency at Γ, without any longitudinal shift, was typically 1.3% from the measured one (91 crystals) and the entropy at 298 K 1.2% (62), with nine in ten within about 6 and 4%, but one soft polar mode was 30% too low."}, "notes": ["The force constants are from frozen waves at 6 distinct wavevectors, on a superlattice that is at least 8 Å across.", "The LO–TO splitting is from Born charges and ε∞ found by perturbation theory with r²SCAN.", "The optical frequencies at Γ are without the shift of the longitudinal modes.", "On a superlattice under 10 Å across the displacements may be off by 5% or more, since it has few of the long waves on which they rest.", "The sums over the modes are given whether or not the crystal survives to each temperature, and leave out anharmonicity and thermal expansion.", "An instability between the calculated wavevectors could be missed, as could a weak one to a uniform strain.", "The Debye temperature is that of a Debye spectrum with the same mean frequency, and can lie far from the usual one, which rests on the sound waves.", "The dispersion's lines are in the reciprocal axes of the conventional cell, and run from Γ up to the wave that doubles the primitive cell. A point with * is interpolated, which is least sure for the lowest branches, and can make a real mode imaginary. At ζ = 0 the longitudinal modes have their shift for that direction. On a superlattice under 10 Å across, a low mode with * can be off by half or more, as one was in our test of HfVGe.", "Wavevectors q are in the reciprocal axes of the conventional cell.", "The remaining notes are on the crystal's structure and ground state.", "In our tests on compounds of Rh, Ir, Pd, Pt or Au with oxygen or a halogen, the gap in r²SCAN was typically 30 to 50% narrower than HSE06's, which may itself be too wide."], "structure": {"cell": {"a": 9.241, "b": 6.746, "c": 4.086, "beta": 91.62}, "sites": [["Mg", "4i", 0.3802, 0, 0.2372], ["Pd", "2a", 0, 0, 0], ["F", "4i", 0.1707, 0, 0.2739], ["F", "4i", 0.4044, 0, 0.7397], ["F", "8j", 0.1004, 0.2038, 0.7707]], "relaxed_in": "r²SCAN", "starting_structure": "a calculated one from the Alexandria database"}, "values": {"has_imaginary_modes": false, "highest_frequency_cm-1": 689, "optical_frequencies_at_gamma_cm-1": [81, 120, 134, 177, 196, 201, 204, 236, 243, 250, 267, 276, 283, 307, 320, 322, 338, 344, 357, 371, 375, 397, 429, 444, 568, 571, 584, 591, 616, 621], "highest_longitudinal_frequency_at_gamma_cm-1": 688, "frequencies_at_zone_boundary_cm-1": {"q = (1, 0, 0)": [50, 60, 103, 109, 118, 147, 162, 163, 209, 211, 228, 240, 241, 263, 278, 279, 324, 325, 325, 330, 335, 366, 371, 382, 398, 440, 444, 568, 574, 585, 603, 632, 657], "q = (0, 0, 1/2)": [60, 78, 84, 125, 134, 157, 183, 198, 232, 236, 237, 265, 266, 272, 279, 284, 287, 309, 323, 324, 343, 364, 372, 412, 420, 448, 449, 568, 570, 584, 587, 617, 640], "q = (1/2, 1/2, 0)": [63, 88, 94, 96, 134, 146, 150, 196, 205, 214, 225, 236, 240, 256, 261, 280, 312, 312, 335, 335, 335, 368, 382, 384, 399, 452, 473, 567, 578, 589, 596, 634, 663], "q = (1/2, 1/2, 1/2)": [89, 90, 122, 134, 141, 177, 184, 202, 206, 230, 234, 242, 266, 270, 277, 283, 294, 312, 315, 318, 333, 376, 394, 398, 403, 437, 468, 567, 583, 585, 593, 622, 627], "q = (1, 0, 1/2)": [89, 103, 116, 133, 147, 162, 177, 203, 209, 209, 231, 267, 268, 268, 269, 281, 298, 311, 311, 326, 346, 365, 371, 403, 406, 460, 461, 569, 583, 584, 591, 618, 626]}, "dispersion_cm-1": {"(ζ, 0, 0)": {"ζ = 0": [0, 0, 0, 81, 120, 134, 177, 201, 201, 204, 236, 243, 250, 267, 276, 285, 307, 321, 322, 339, 344, 358, 371, 375, 397, 429, 498, 568, 571, 591, 597, 621, 688], "ζ = 1/2*": [37, 54, 93, 97, 117, 130, 159, 200, 202, 209, 232, 241, 246, 249, 278, 280, 320, 323, 329, 329, 338, 347, 370, 388, 398, 442, 473, 566, 571, 590, 598, 623, 678], "ζ = 1": [50, 60, 103, 109, 118, 147, 162, 163, 209, 211, 228, 240, 241, 263, 278, 279, 324, 325, 325, 330, 335, 366, 371, 382, 398, 440, 444, 568, 574, 585, 603, 632, 657]}, "(0, ζ, 0)": {"ζ = 0": [0, 0, 0, 81, 120, 134, 177, 196, 202, 204, 238, 243, 250, 267, 283, 283, 307, 320, 338, 340, 344, 357, 371, 397, 429, 444, 455, 568, 571, 584, 616, 621, 671], "ζ = 1/2*": [52, 67, 91, 108, 140, 144, 146, 165, 214, 225, 233, 236, 241, 255, 277, 289, 295, 311, 329, 335, 356, 364, 381, 399, 406, 442, 458, 556, 579, 581, 629, 633, 649], "ζ = 1": [50, 60, 103, 109, 118, 147, 162, 163, 209, 211, 228, 240, 241, 263, 278, 279, 324, 325, 325, 330, 335, 366, 371, 382, 398, 440, 444, 568, 574, 585, 603, 632, 657]}, "(0, 0, ζ)": {"ζ = 0": [0, 0, 0, 81, 134, 139, 177, 197, 201, 204, 236, 243, 250, 267, 276, 284, 307, 322, 325, 344, 356, 371, 375, 397, 419, 429, 448, 568, 571, 591, 597, 621, 646], "ζ = 1/4*": [50, 54, 78, 99, 134, 172, 188, 189, 199, 205, 226, 259, 268, 271, 285, 289, 303, 315, 320, 330, 347, 368, 373, 392, 418, 444, 452, 568, 571, 587, 592, 619, 643], "ζ = 1/2": [60, 78, 84, 125, 134, 157, 183, 198, 232, 236, 237, 265, 266, 272, 279, 284, 287, 309, 323, 324, 343, 364, 372, 412, 420, 448, 449, 568, 570, 584, 587, 617, 640]}}, "density_of_states": {"bin_width_cm-1": 40, "percent_of_modes": [0, 3, 8, 6, 8, 9, 10, 11, 9, 9, 3, 5, 0, 0, 10, 6, 2, 0]}, "mean_frequency_cm-1": 323, "mean_frequency_by_element_cm-1": {"Mg": 319, "Pd": 282, "F": 329}, "debye_temperature_of_the_mean_frequency_K": 620, "widest_gap_cm-1": 56, "branch_groups": [{"branches": 27, "range_cm-1": [0, 500], "kinetic_energy_percent": {"F": 70, "Mg": 22}}, {"branches": 6, "range_cm-1": [556, 689], "kinetic_energy_percent": {"F": 84, "Pd": 13}}], "zero_point_energy_meV_per_atom": 60.1, "vibrational_free_energy_meV_per_atom": {"50 K": 60, "100 K": 58, "200 K": 49, "298 K": 32, "600 K": -59, "1000 K": -235}, "vibrational_entropy_J_per_K_mol_atoms": {"50 K": 1.2, "100 K": 4.8, "200 K": 13.2, "298 K": 20.5, "600 K": 35.9, "1000 K": 48.2}, "isochoric_heat_capacity_J_per_K_mol_atoms": {"50 K": 2.7, "100 K": 8.2, "200 K": 16.2, "298 K": 20.0, "600 K": 23.5, "1000 K": 24.4}, "isochoric_specific_heat_at_298_K_J_per_g_K": 0.716, "mean_on_site_force_constant_N_per_m": {"Mg": 167, "Pd": 782, "F": 152}, "rms_displacement_along_one_axis_at_298_K_Å": {"Mg": 0.086, "Pd": 0.075, "F": 0.107}, "rms_displacement_along_one_axis_at_0_K_Å": {"Mg": 0.052, "Pd": 0.033, "F": 0.061}, "rms_displacement_by_axis_at_298_K_Å": {"Mg": {"a": 0.084, "b": 0.085, "c": 0.09}, "Pd": {"a": 0.076, "b": 0.066, "c": 0.081}, "F": {"a": 0.108, "b": 0.108, "c": 0.106}}}, "ground_state": {"method": "r²SCAN", "program": "dft", "energy_above_hull_meV_per_atom": 70, "magnetic_order": "none"}, "notes_on_the_results": {"notes": ["The zone's boundary is listed only where a wave doubles the cell. The softest mode there has 49% of its kinetic energy on F and 43% on Pd, and moves the atoms mostly along c."]}, "run_times": {"this_property": ["r²SCAN single point, 23 runs (11 atoms, 192 k-points): 23 to 63 s each on 4 vCPUs (Intel Xeon), summing to 17 min.", "r²SCAN single point, 69 runs (22 atoms, 96 k-points): 8 to 39 s each on 16 vCPUs, summing to 21 min.", "r²SCAN DFPT permittivity and Born charges with their ground state (11 atoms, 120 k-points, further k-points of its own for the field's response): 26 s on 16 vCPUs (Intel Xeon).", "phonopy, phonon spectrum and thermal properties from given force constants (11 atoms): 3 s on 4 vCPUs (AMD EPYC).", "phonopy, phonon density of states from given force constants (11 atoms): 3 s on 4 vCPUs (AMD EPYC).", "phonopy, phonon dispersion from given force constants (11 atoms): 1 s on 4 vCPUs (AMD EPYC).", "Together these used 6.8 vCPU-hours."]}}